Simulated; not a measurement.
{"formula": "Sc8C4N", "space_group": "R-3m", "property": "surface energy and work function", "of": {"face": "(0 0 0 1)", "termination": "half a plane of N, with 3 Sc at 1.45 Å beneath it as cut"}, "method": {"name": "r²SCAN on a slab", "program": "dft", "known_error": "In our r²SCAN tests on four faces of Fe and Ni, work functions were 0.25 to 1.0 eV too low, and Fe's mean surface energy matched measurement; other magnets' are untested."}, "notes": ["The slab was started in the crystal's magnetic order, and no other was tried at the face.", "The surface stress is rough: in our test on one face of a metal, it went from 0.8 to 1.9 N/m with the mesh and the thickness.", "The cut leaves half of one plane on each side, and a face that ends in a whole plane can have very different values.", "The cut breaks 31.6 Sc–Sc (3.43 to 3.57 Å) and 7.9 Sc–N (2.34 Å) bonds per nm², for the two new faces together.", "The slab is bare and stoichiometric. A learned potential (PET-OMat) chose its cut and starting positions, from which r²SCAN relaxed it. A reconstruction may have been missed, and no other thickness was tried.", "The remaining notes are on the crystal's structure and ground state.", "r²SCAN can give a metal moments that are too large, or that the real one lacks, and can choose the wrong order."], "values": {"surface_energy_J_per_m2": 1.35, "work_function_eV": 4.04, "tensile_surface_stress_averaged_over_directions_N_per_m": -1.4, "outer_atoms_move_out_from_slab_middle_A": {"N": -0.49}}, "structure": {"cell": {"a": 6.624, "c": 16.251}, "sites": [["Sc", "6c", 0, 0, 0.2607], ["Sc", "18h", 0.1608, 0.8392, 0.589], ["C", "3a", 0, 0, 0], ["C", "9e", 0.5, 0, 0], ["N", "3b", 0, 0, 0.5]], "relaxed_in": "r²SCAN", "starting_structure": "a calculated one from the Alexandria database", "slab": {"atoms": 52, "thickness_A": 10.8, "surface_cell": {"a": 6.62, "b": 11.47, "gamma": 90.0}}}, "ground_state": {"method": "r²SCAN", "program": "dft", "energy_above_hull_meV_per_atom": 36, "magnetic_order": "ferromagnetic", "kind_of_order_is_decided_in_this_method": false}, "notes_on_the_results": {"notes": ["Another cut of this face gives 1.42 J/m², as the mean of its two sides."]}, "run_times": {"this_property": ["The learned potential PET-OMat, first guess at the structure, which DFT may not use (13 atoms): 8 s on 4 vCPUs (AMD EPYC).", "The learned potential PET-OMat, screening and relaxations of candidate slabs, 3 runs (at most 96 atoms): from 71 s (1 face) to 3.2 min (13 faces) on 16 vCPUs (AMD EPYC), summing to 6.6 min.", "r²SCAN relaxation in a fixed cell, 4 runs (spin-polarised, cell with vacuum, 6 steps): from 54 s (26 atoms, 36 k-points) to 4.6 min (52 atoms, 24 k-points) on 16 vCPUs (AMD EPYC), summing to 10 min.", "r²SCAN single point, 8 runs (spin-polarised): from 55 s (13 atoms, 972 k-points) to 3.6 min (26 atoms, 540 k-points) on 16 vCPUs (AMD EPYC), summing to 17 min.", "Together these used 9.0 vCPU-hours.", "These runs were for 4 cuts of its faces together."]}}